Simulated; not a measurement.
{"formula": "Ca2AlNbO6", "space_group": "P2_1/c", "property": "relaxed structure and ground state", "method": {"name": "RPBE", "program": "dft", "in_general": "The crystal is relaxed with density functional theory in a plane-wave PAW code, using RPBE, a GGA functional, with spin. DFT starts from a learned potential's guess (PET-MAD or PET-OMat) where that lies near the starting structure, and from the starting structure too where the guess goes far. A few collinear magnetic orders are tried wherever a moment survives, and the relaxation keeps the starting symmetry unless such an order lowers it. All this is at 0 K, for perfectly ordered crystals, without zero-point energy, spin–orbit coupling, a Hubbard U or long-range dispersion forces."}, "values": {"volume_Å3_per_atom": 11.64, "density_g_per_cm3": 4.22, "formation_energy_eV_per_atom": -2.795, "band_gap_eV": 3.51, "least_direct_gap_eV": 3.56, "magnetic_order": "none"}, "structure": {"cell": {"a": 5.448, "b": 5.52, "c": 9.456, "beta": 125.08}, "sites": [["Ca", "4e", 0.2415, 0.036, 0.749], ["Al", "2a", 0, 0, 0], ["Nb", "2d", 0.5, 0, 0.5], ["O", "4e", 0.1722, 0.2171, 0.4629], ["O", "4e", 0.245, 0.7105, 0.4621], ["O", "4e", 0.3179, 0.0167, 0.2461]], "relaxed_in": "RPBE", "starting_structure": "a calculated one from the Open Quantum Materials Database", "before_relaxation": {"space_group": "P2_1/c", "cell": {"a": 5.363, "b": 5.446, "c": 9.312, "beta": 125.04}, "sites": [["Ca", "4e", 0.2407, 0.04, 0.7487], ["Al", "2a", 0, 0, 0], ["Nb", "2d", 0.5, 0, 0.5], ["O", "4e", 0.1633, 0.2154, 0.4607], ["O", "4e", 0.2447, 0.7045, 0.4599], ["O", "4e", 0.3197, 0.019, 0.2435]]}}, "notes_on_the_results": {"notes": ["Relaxed Ca₂AlNbO₆: space group P2_1/c, 20 atoms in the primitive cell, 11.64 Å³ per atom, 4.22 g/cm³", "Neighbours: Ca has 10 O (8 at 2.39 to 2.73 and 2 at 3.08 to 3.09 Å) [2 more O at 3.26 to 3.27 Å]. Al has 6 O at 1.95 Å [AlO₆ octahedron]. Nb has 6 O at 2.01 Å [NbO₆ octahedron]. O1 has 1 Al at 1.95 Å, 1 Nb at 2.01 Å (Al–O–Nb 156°) and 3 Ca (1 at 2.42, 1 at 2.64 and 1 at 2.70 Å). O2 has 1 Al at 1.95 Å, 1 Nb at 2.01 Å (Al–O–Nb 156°) and 3 Ca (1 at 2.42, 1 at 2.62 and 1 at 2.73 Å). O3 has 1 Al at 1.95 Å, 1 Nb at 2.01 Å (Al–O–Nb 157°) and 4 Ca (2 at 2.39 to 2.51 and 2 at 3.08 to 3.09 Å). The shortest Ca–Al distance is 3.21 Å, Ca–Nb 3.21 Å, Ca–Ca 3.82 Å and Al–Nb 3.87 Å.", "Formation energy: −2.795 eV per atom, from fcc Ca (space group Fm-3m), fcc Al (space group Fm-3m), bcc Nb (space group Im-3m) and O₂ molecules.", "Magnetism: no moments survive from a start with parallel spins.", "Band gap (RPBE): 3.51 eV, indirect, from a point near k = (0.39, 0.33, −0.39) to Γ. The least direct gap is 3.56 eV, at Γ. Here k is in the reciprocal axes of the conventional cell."]}, "run_times": {"this_calculation": ["RPBE single point, 2 runs (20 atoms): 13 s (180 k-points) and 24 s (36 k-points, spin-polarised) on 4 vCPUs.", "RPBE relaxation (20 atoms, 36 k-points, 7 steps): 24 s on 4 vCPUs (AMD EPYC).", "RPBE single point with band energies (20 atoms, 36 k-points, bands at 92 k-points): 7 s on 16 vCPUs (AMD EPYC).", "RPBE single point with band energies (20 atoms, 36 k-points, bands at 39 k-points): 17 s on 4 vCPUs (Intel Xeon).", "Together these used 7.1 vCPU-minutes."]}}